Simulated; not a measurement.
{"formula": "BaCaZnSe3", "space_group": "Cmcm", "property": "dielectric response", "method": {"name": "r²SCAN perturbation theory for the field, and r²SCAN+rVV10 finite displacements for the vibrations, at 0 K", "program": "dft", "known_error": "In our tests against measurements, in r²SCAN, electronic permittivities of main-group and closed-shell compounds were typically 4% too high (65 crystals), and static ones under 20 were 4% off (85, mostly measured at room temperature)."}, "notes": ["The indices and the reflectance, at normal incidence, hold well below the gap and above the vibrations, and the polarisability is by Clausius and Mossotti's relation. A single permittivity is a mean over directions, and the single index and the reflectance follow from the mean electronic permittivity. The principal indices are listed lowest first, and the birefringence is their spread.", "Tensors have x along a and y in the plane of a and b, and a Born tensor is that of the atom at its site's listed position, with a row for each direction of the field. An element's sites are numbered in the structure's order.", "The listed frequencies are harmonic, at Γ and transverse, with each degenerate set given once. Stability away from Γ wasn't calculated.", "The remaining notes are on the crystal's structure and ground state.", "The gap in r²SCAN+rVV10 is typically 20 to 30% too narrow, by our tests."], "values": {"static_permittivity": 12.1, "electronic_permittivity": 5.49, "ionic_permittivity": 6.62, "refractive_index": 2.34, "principal_refractive_indices": [2.31, 2.334, 2.384], "birefringence": 0.074, "reflectance_below_the_gap": 0.161, "electronic_polarisability_Å3_per_formula_unit": 23.2, "static_permittivity_tensor": [[12.5, 0, 0], [0, 10.7, 0], [0, 0, 13.1]], "electronic_permittivity_tensor": [[5.68, 0, 0], [0, 5.34, 0], [0, 0, 5.45]], "born_charges_e": [{"site": "Ba", "mean": 2.81, "tensor": [[2.73, 0, 0], [0, 3.18, 0], [0, 0, 2.51]]}, {"site": "Ca", "mean": 2.16, "tensor": [[2.33, 0, 0], [0, 1.67, 0.36], [0, 0.53, 2.48]]}, {"site": "Zn", "mean": 1.78, "tensor": [[2.11, 0, 0], [0, 1.44, 0], [0, 0, 1.8]]}, {"site": "Se1", "mean": -2.37, "tensor": [[-2.93, 0, 0], [0, -2.21, 0], [0, 0, -1.96]]}, {"site": "Se2", "mean": -2.19, "tensor": [[-2.12, 0, 0], [0, -2.04, 0.09], [0, 0.09, -2.41]]}], "infrared_active_frequencies_cm-1": [41, 92, 96, 98, 105, 110, 114, 146, 154, 180, 180, 186, 219, 219, 238, 250], "permittivity_that_each_adds": [1.1, 0.22, 0.43, 0.34, 0.83, 0.54, 0.02, 1.05, 0.04, 0.66, 0.61, 0.03, 0.33, 0.33, 0.08, 0.03], "other_optical_frequencies_cm-1": [50, 55, 56, 77, 85, 92, 107, 112, 119, 130, 145, 149, 162, 164, 179, 205, 229], "highest_polar_longitudinal_frequency_cm-1": 260}, "structure": {"cell": {"a": 4.223, "b": 14.039, "c": 10.925}, "sites": [["Ba", "4c", 0, 0.2533, 0.25], ["Ca", "4a", 0, 0, 0], ["Zn", "4c", 0, 0.5368, 0.25], ["Se", "4c", 0, 0.9331, 0.25], ["Se", "8f", 0, 0.3629, 0.5689]], "relaxed_in": "r²SCAN+rVV10", "starting_structure": "a calculated one from the Open Quantum Materials Database"}, "ground_state": {"method": "r²SCAN+rVV10", "program": "dft", "energy_above_hull_meV_per_atom": 16, "magnetic_order": "none"}, "notes_on_the_results": {"notes": ["Of the 6.62 that the ions add to the mean permittivity, 1.10 comes from the vibration at 41 cm⁻¹ (kinetic energy 43% Se, 40% Ba and 11% Ca), 1.05 from that at 146 cm⁻¹ (63% Se and 34% Zn) and 0.83 from that at 105 cm⁻¹ (46% Ba, 36% Se and 16% Zn). The polar vibrations' mean frequency, weighted by what each adds and taken over inverse squares, is 82 cm⁻¹.", "The lowest optical vibration's kinetic energy is 43% Se, 40% Ba and 11% Ca, and the highest one's 65% Ca, 18% Se and 16% Zn.", "The structure's symmetry forbids piezoelectricity."]}, "run_times": {"this_property": ["r²SCAN+rVV10 finite-difference Γ-point phonons with their ground state (12 atoms, 81 k-points): 95 s on 16 vCPUs (AMD EPYC).", "r²SCAN DFPT permittivity and Born charges with their ground state (12 atoms, 81 k-points, further k-points of its own for the field's response): 30 s on 16 vCPUs (AMD EPYC).", "Together these used 33 vCPU-minutes."]}}